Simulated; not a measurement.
{"formula": "La8Mg", "space_group": "I4/mmm", "property": "Bader charges", "method": {"name": "r²SCAN, with Bader's analysis of the density", "program": "our DFT code", "known_error": "In our tests on over 100 crystals, our DFT code's and VASP's mean charges of an element differed by 0.01 e in the median, and by about 0.3 e at most, in perchlorates, where our DFT code's match a calculation with all the electrons."}, "notes": ["Sites are numbered by element in the order of the structure's list, and are given only where an element's atoms differ by 0.05 e or more.", "A Bader charge is not an oxidation state: in a salt it's usually smaller, and in an alloy it also counts how the atoms share the space.", "Our own script averages the atoms' charges, and gives any maximum of the density on a bond between two like atoms of a non-metal or metalloid to those atoms.", "Electrons between the atoms, as in an electride, count as an atom's unless the density has a maximum there."], "values": {"mean_charges_e": {"La": 0.06, "Mg": -0.48}, "charges_of_unlike_sites_e": {"La1": -0.02, "La2": 0.14}, "mean_basin_volumes_Å3": {"La": 36.2, "Mg": 30.3}}, "structure": {"cell": {"a": 11.113, "c": 5.178}, "sites": [["La", "8h", 0.3303, 0.3303, 0], ["La", "8i", 0.3213, 0, 0], ["Mg", "2a", 0, 0, 0]], "relaxed_in": "r²SCAN", "starting_structure": "a calculated one from the Alexandria database"}, "ground_state": {"method": "r²SCAN", "program": "our DFT code", "energy_above_hull_meV_per_atom": 39, "magnetic_order": "none"}, "notes_on_the_results": {"notes": ["The remaining notes are on the crystal's structure and ground state.", "Another structure of this formula, one from Alexandria in space group I4/mmm too but with its atoms arranged differently, lies 14 meV per atom below the crystal."]}, "run_times": {"this_property": ["Our DFT code, r²SCAN single point with Bader charges (9 atoms, 320 k-points): 38 s on 4 vCPUs (AMD EPYC)."]}}